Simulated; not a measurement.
{"formula": "YScSbSe", "space_group": "R3m", "property": "orbital make-up of the electronic states", "method": {"name": "r²SCAN+rVV10, with Löwdin's projections of the states", "program": "our DFT code", "known_error": "In our tests on 61 crystals, our DFT code and VASP agreed within 0.05 eV on a centre and 1 point on a share nine times in ten, but another choice of orbitals often changes a share by 10 to 60% of itself, and typically moves a centre by 0.1 eV, or by 0.3 for an early metal's d and 0.7 for a metal's p."}, "notes": ["Our DFT code projects the states on free atoms' orbitals, made orthogonal by Löwdin's method, and our own script averages over energy, so counts and shares are approximate.", "A shell's centre is the mean energy of the middle 80% of its filled states, over all its element's atoms, and its marks are the means around their 10% and 90% points. Its count includes its share of the bonds, so a formally empty shell has one too.", "Energies are from the Fermi level, and states are counted down to −17 eV. A shell may have gaps between its marks, so its centre is a mean and needn't be a level. Weight in a distant band can pull a mark far out, and the centre too.", "Densities of states are of both spins, and are converged to about 5%, except beside narrow peaks and in dips. Those at the Fermi level are averaged over about 0.1 eV, so beside a steep edge they take in its tail.", "The rest of the states lies in shells that aren't named, such as most elements' outer s, or in no orbital, as between the atoms. Most metals' empty p shells aren't projected on, so their neighbours' counts and shares take in part of that weight.", "The d shells of Y and Sc are wide enough to take in part of the neighbours' states, so their weight in the filled states and at the Fermi level can be too high.", "These states are calculated without spin–orbit coupling, which would split Sb 5p and Se 4p."], "caution": "The crystal's structure or ground state is in some doubt; see the notes after the results.", "values": {"filled_shells": {"Y 4d": {"electrons_per_atom": 2.1, "centre_eV": -2.77, "lower_mark_eV": null, "upper_mark_eV": -0.3}, "Sc 3d": {"electrons_per_atom": 1.8, "centre_eV": -2.7, "lower_mark_eV": -7.2, "upper_mark_eV": -0.4}, "Sb 5s": {"electrons_per_atom": 1.5, "centre_eV": -9.37, "lower_mark_eV": -10.0, "upper_mark_eV": -8.0}, "Sb 5p": {"electrons_per_atom": 3.9, "centre_eV": -2.42, "lower_mark_eV": -4.2, "upper_mark_eV": -1.1}, "Se 4p": {"electrons_per_atom": 4.7, "centre_eV": -4.77, "lower_mark_eV": -5.8, "upper_mark_eV": -3.4}}, "states_at_the_fermi_level_per_eV_per_atom": 0.46, "mean_states_per_eV_per_atom_in_ranges_from_the_fermi_level": {"−1.5 to 0 eV": 0.39, "−0.3 to 0 eV": 0.41, "0 to 0.3 eV": 0.44, "0 to 1.5 eV": 0.62}, "shares_at_the_fermi_level_percent": {"Y 4d": 50, "Sc 3d": 33, "Sb 5p": 5, "Se 4p": 3, "the rest": 9}, "states_at_the_fermi_level_per_eV_per_atom_of_its_element": {"Y 4d": 0.92, "Sc 3d": 0.6, "Sb 5s": 0.006, "Sb 5p": 0.093, "Se 4p": 0.046}}, "structure": {"cell": {"a": 4.025, "c": 21.189}, "sites": [["Y", "3a", 0, 0, 0], ["Sc", "3a", 0, 0, 0.1774], ["Sb", "3a", 0, 0, 0.7614], ["Se", "3a", 0, 0, 0.581]], "relaxed_in": "r²SCAN+rVV10", "starting_structure": "a calculated one from the Alexandria database"}, "ground_state": {"method": "r²SCAN+rVV10", "program": "our DFT code", "energy_above_hull_meV_per_atom": 104, "magnetic_order": "ferromagnetic", "kind_of_order_is_decided_in_this_method": false}, "notes_on_the_results": {"notes": ["Part of Y 4d lies far down, among the s bands, which pull its lower mark down to −8.5 eV, so that isn't given as a value.", "Within 1.5 eV of the Fermi level the density of states, per eV and atom and averaged over about 0.1 eV, is highest (1.02) at the upper end of that range. Within 1.5 eV of the Fermi level it is lowest (0.29) at +0.55 eV.", "The remaining notes are on the crystal's structure and ground state.", "The magnetic order is undecided, since a rougher run with opposed spins, which are slight within the atomic spheres, ended near or below parallel spins and wasn't followed up. DFT often gives a metal weak moments that the real one lacks, so this one's may not be real."]}, "run_times": {"this_property": ["Our DFT code, r²SCAN+rVV10 single point with density of states, 2 runs (4 atoms, 10×10×10 k-mesh, 19×19×19 k-mesh for the density of states, spin-polarised): 61 to 63 s each on 16 vCPUs (AMD EPYC)."]}}